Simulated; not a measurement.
{"formula": "Cu10ZnFe4Sn5S20", "space_group": "I-42m", "property": "relaxed structure and formation energy", "method": {"name": "r²SCAN", "program": "dft", "known_error": "On compounds other than oxides and halides in our tests, it missed measured formation enthalpies by 0.06 eV per atom and volumes by 1.6% on average. Its competing phases and elements may have used any of our builds. Put on one zero, their energies agreed within 0.13 meV per atom in nine of ten, but about one magnetic run in fifty ended in another state."}, "notes": ["A learned potential took the relaxation's first steps, and DFT finished it. No distortion of lower symmetry was looked for, except any that an order of spins or orbitals brings, so the crystal may be unstable against one.", "The values with spin–orbit coupling rest on a further run, with no atom moved and the spins started along c. All the others leave it out.", "The hull is built from a list of measured and predicted phases of these elements, in the same method. Most of those were relaxed by a learned potential and then loosely by DFT, which in a few left the potential's cell as it was.", "In our tests the cohesive energies of 22 transition metals missed by 0.4 eV per atom on average, and a compound carries its elements' errors in proportion.", "A label such as Cu1 counts that element's sites, in the structure's order.", "r²SCAN can choose the wrong magnetic order, or give one to a crystal that really has none."], "caution": "Some of these results are doubtful; see the notes after them.", "structure": {"cell": {"a": 5.439, "c": 53.36}, "sites": [["Cu", "4d", 0, 0.5, 0.25], ["Cu", "8h", 0, 0.5, 0.0505], ["Cu", "8h", 0, 0.5, 0.1502], ["Zn", "2a", 0, 0, 0], ["Fe", "4e", 0, 0, 0.2001], ["Fe", "4e", 0, 0, 0.3997], ["Sn", "2b", 0, 0, 0.5], ["Sn", "4e", 0, 0, 0.1004], ["Sn", "4e", 0, 0, 0.2999], ["S", "8i", 0.2389, 0.2389, 0.1737], ["S", "8i", 0.239, 0.239, 0.7735], ["S", "8i", 0.2387, 0.2387, 0.3733], ["S", "8i", 0.2396, 0.2396, 0.5739], ["S", "8i", 0.2424, 0.2424, 0.9732]], "relaxed_in": "r²SCAN", "before_relaxation": {"source": "a calculated one from the Materials Project", "space_group": "I-42m", "cell": {"a": 5.433, "c": 53.455}, "sites": [["Cu", "4d", 0, 0.5, 0.25], ["Cu", "8h", 0, 0.5, 0.0503], ["Cu", "8h", 0, 0.5, 0.15], ["Zn", "2a", 0, 0, 0], ["Fe", "4e", 0, 0, 0.2], ["Fe", "4e", 0, 0, 0.4], ["Sn", "2b", 0, 0, 0.5], ["Sn", "4e", 0, 0, 0.1], ["Sn", "4e", 0, 0, 0.3], ["S", "8i", 0.2334, 0.2334, 0.1736], ["S", "8i", 0.2333, 0.2333, 0.7736], ["S", "8i", 0.2335, 0.2335, 0.3736], ["S", "8i", 0.2338, 0.2338, 0.5737], ["S", "8i", 0.241, 0.241, 0.973]]}}, "values": {"formation_energy_eV_per_atom": -0.495, "energy_above_hull_meV_per_atom": 17, "cohesive_energy_eV_per_atom": 3.86, "band_gap_eV": 0.46, "density_g_per_cm3": 4.54, "volume_Å3_per_atom": 19.73, "magnetic_order": "antiferromagnetic", "kind_of_order_is_decided_in_this_method": true, "net_moment_μB_per_formula_unit": 0.0, "formation_energy_with_spin_orbit_eV_per_atom": -0.493, "band_gap_with_spin_orbit_eV": 0.46, "dimensions_of_bonding": 3, "is_polar": false, "nearest_neighbours_Å": {"Cu–S": 2.29, "Fe–S": 2.31, "Zn–S": 2.35, "Sn–S": 2.44}, "neighbours": {"Cu1, Cu2 and Cu3": "4 S at 2.29 to 2.30 Å [CuS₄ tetrahedron, angles 107 to 114°]", "Zn": "4 S at 2.35 Å [ZnS₄ tetrahedron, angles 105 to 112°]", "Fe1 and Fe2": "4 S at 2.31 to 2.32 Å [FeS₄ tetrahedron, angles 105 to 112°]", "Sn1, Sn2 and Sn3": "4 S at 2.44 to 2.45 Å [SnS₄ tetrahedron]", "S1, S2, S3 and S4": "2 Cu at 2.29 to 2.30 Å, 1 Fe at 2.31 to 2.32 Å and 1 Sn at 2.45 Å", "S5": "2 Cu at 2.30 Å, 1 Zn at 2.35 Å and 1 Sn at 2.44 Å"}, "shortest_distances_of_other_pairs_Å": {"Cu–Fe": 3.8, "Cu–Sn": 3.8, "Cu–Zn": 3.83, "Cu–Cu": 3.85, "Zn–Sn": 3.85, "Fe–Sn": 3.85}, "lowest_mixture_of_other_formulas": [{"formula": "CuFeS2", "space_group": "I-42d", "share_of_atoms": 0.4, "formation_energy_eV_per_atom": -0.539, "structure_is_from": "the Materials Project"}, {"formula": "Cu3SnS4", "space_group": "I-42m", "share_of_atoms": 0.4, "formation_energy_eV_per_atom": -0.435, "structure_is_from": "Alexandria"}, {"formula": "SnS", "space_group": "Pnma", "share_of_atoms": 0.15, "formation_energy_eV_per_atom": -0.488, "structure_is_from": "the Materials Project"}, {"formula": "ZnS", "space_group": "F-43m", "share_of_atoms": 0.05, "formation_energy_eV_per_atom": -0.982, "structure_is_from": "the Materials Project"}], "energy_above_that_mixture_meV_per_atom": 17}, "notes_on_the_results": {"notes": ["Through their 4 S, Cu1 and Cu3 each share corners with 4 Cu (Cu–S–Cu 114°), 4 Fe and 4 Sn. Through its 4 S, Cu2 shares corners with 4 Cu (Cu–S–Cu 113 to 114°), 2 Zn, 2 Fe and 4 Sn. Through its 4 S, Zn shares corners with 8 Cu and 4 Sn. Through its 4 S, each Fe shares corners with 8 Cu and 4 Sn. Through its 4 S, Sn1 shares corners with 8 Cu and 4 Zn. Through their 4 S, Sn2 and Sn3 each share corners with 8 Cu and 4 Fe.", "The formation energy is relative to fcc Cu, hcp Zn, ferromagnetic bcc Fe, grey Sn and orthorhombic S₈.", "No other structure of this formula was found to lie lower.", "Whether the band gap is direct is left open, since the calculated cell, of 80 atoms, is nearly 10 copies of a smaller one, whose bands it folds together.", "Without a U, the gap in r²SCAN of a compound with moments on an open d shell can be several times too narrow."]}, "run_times": {"relaxation_and_ground_state": ["The learned potential PET-OMat, first guess at the structure, which DFT may not use (40 atoms): 7 s on 4 vCPUs (AMD EPYC).", "r²SCAN single point, 24 runs: from 19 s (40 atoms, 49 k-points, light settings) to 4.1 min (80 atoms, 50 k-points, spin-polarised) on 16 vCPUs, summing to 30 min.", "r²SCAN relaxation (40 atoms, 49 k-points, spin-polarised, 6 steps): 50 s on 16 vCPUs (AMD EPYC).", "r²SCAN single point with band energies, 3 runs (80 atoms, spin-polarised): from 1.9 min (24 k-points, bands at 11 k-points) to 18 min (50 k-points, bands at 45 k-points) on 16 vCPUs, summing to 25 min.", "r²SCAN+SOC single point with band energies (80 atoms, 24 k-points, bands at 11 k-points): 8.2 min on 16 vCPUs (AMD EPYC).", "Together these used 17 vCPU-hours."]}}